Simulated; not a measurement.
{"material": "PtIn₂ on AlGaN₂(10-10)", "family": "contacts to nitride semiconductors", "design": {"semiconductor": "AlGaN2", "face": "(10-10)", "contact": "PtIn2"}, "name": "PtIn₂ on AlGaN₂(10-10)", "semiconductor": "AlGaN2", "semiconductor_face": "(10-10)", "contact": "PtIn2", "contact_structure": "relaxed from COD 9009697", "contact_space_group": "Fm-3m", "spin": "none, so any magnetic order is left out", "terminating_element": null, "segregated_element": null, "method": "Periodic cells of alternating semiconductor and contact, each with two interfaces and its own orientation of the contact, which takes the strain. The learned potential PET-MAD chose each cell's endings and arrangement. Our DFT code then relaxed all but the semiconductor's middle in r²SCAN (with that build's own PAW datasets, at 570 eV). That build's own runs of the bulk crystals set its energies and levels against tables of the crystals' lattices, energies of formation and HSE06 band edges. Those tables and the comparison with measurements were made beforehand, with older builds of our DFT code. The potential searched the cell twice, on slabs with 6 and with 12 Å of the contact, and the first structure was kept unless the second was over 0.02 J/m² lower by that potential. A barrier joins r²SCAN's Fermi level to the bulk's HSE06 band edges through the electrostatic potential in that middle, with spin–orbit coupling in the valence edge. It is the named face's, and the interface energy is the mean of that face's and the opposite one's. The interface energy is against the bulk semiconductor and the strained contact, whose strain energy is the learned potential's, at the chemical potentials given, which are in the middle of any range that is left free, and against the pure element for any added atoms. That with no reservoir has each cell at the potentials that favour it least, of those that the two crystals allow with the difference between the two mixed elements held as given. A relaxation has settled once its forces are under 0.12 eV/Å and the next step promises under 0.03 eV, or once they are under 0.35 eV/Å and two steps have gained under 0.03 eV.", "check_against_measurements": {"summary": "This method failed its comparison with measurements on such contacts. Against published electron barriers of 13 contacts on GaN and AlN, it was 1.16 eV off (root mean square), though studies of n-type and p-type layers differ by more than that among themselves. Within one study, the difference between two contacts was 1.00 eV off, which is worse than the 0.42 eV of predicting none. AlGaN₂, BN, most compounds and interface energies are unchecked. That comparison came before the search was made to favour stoichiometric faces, and a rerun of most of its cases was still worse than predicting none. The calculated gaps of GaN and AlN are 3.15 and 5.61 eV, against a measured 3.43 (Liu et al., MRS Proceedings) and 6.02 (Physical Review B 82, 075208, 2010). So these values are this method's, and aren't known to be a real contact's.", "properties": {}}, "notes": ["with one cell, the barrier is that of the arrangement found, and another search could give a different one", "this face is nonpolar, but the ordered crystal's two sides differ, so the barrier is one side's, and is rough, as the potential's slope in the semiconductor's middle is followed in a straight line to the face", "every interface is clean and at 0 K; the search lets the outer 3 to 4 Å of each crystal mix, which for a reactive metal can take up most or all of the contact, as that may be only 11 Å thick", "the search is short and can miss the lowest arrangement, and the barriers have no image lowering or band bending", "the k-mesh is shifted to leave out the zone's centre, so states at a band's very edge aren't sampled; a negative barrier means that the Fermi level lies in the band, and its size is rough", "VASP supplied the band edges' small steps from the k-mesh to the true extrema, and the spin–orbit shift", "the two mixed elements' chemical potentials differ as the energies of formation of AlN and GaN do, or as nearly as the contact allows", "in choosing the cells, any more or less N than a stoichiometric face has was priced at whichever end of the semiconductor's range of chemical potentials favours it least", "AlGaN₂ is an ordered crystal, which stands for the alloy with equal parts"], "electron_barrier_eV": 2.01, "hole_barrier_eV": 2.17, "hse06_band_gap_eV": 4.18, "interface_energy_J_per_m2": 1.87, "interface_energy_with_no_reservoir_J_per_m2": 2.09, "values_are": "means over the cells", "cells_without_a_result": 0, "barrier_standard_error_eV": 0.27, "barrier_standard_error_is": "from the 0.27 eV by which such a contact's cells usually scatter", "chemical_potentials_against_the_elements_eV": {"Al": -2.6, "Ga": -0.65, "N": -0.65, "Pt": -0.91, "In": -0.46}, "cells": [{"contact_face": "(100)", "contact_strains_percent": [6.1, -1.8], "area_angstrom2": 64.1, "formula": "Al36Ga36In30N72Pt13", "electron_barrier_eV": 2.01, "hole_barrier_eV": 2.17, "interface_energy_J_per_m2": 1.87, "rough_electron_barrier_at_the_opposite_face_eV": 2.03, "k_mesh": [4, 4, 1], "largest_force_eV_per_angstrom": 0.093, "relaxation_settled": true, "thickest_mixed_layer_angstrom": 0.0, "contact_atoms": 43, "contact_atoms_over_3.6_angstrom_from_the_semiconductors": 30, "structure_from_the_learned_potential": {"lattice_angstrom": [[-6.291, 0.0, 0.0], [-3.145, -10.195, 0.0], [1.62, 4.218, 39.82]], "species": ["In", "In", "In", "In", "In", "In", "Pt", "Pt", "Pt", "In", "In", "In", "In", "Pt", "In", "In", "N", "N", "N", "N", "Al", "Al", "Al", "Al", "N", "Ga", "Ga", "Ga", "Ga", "N", "N", "N", "N", "N", "Al", "N", "N", "Al", "Al", "Al", "N", "N", "N", "N", "Ga", "Ga", "Ga", "Ga", "Al", "N", "Al", "N", "Al", "N", "Al", "N", "Ga", "N", "Ga", "N", "Ga", "N", "Ga", "N", "Al", "N", "Al", "N", "Al", "N", "Al", "N", "Ga", "N", "Ga", "N", "Ga", "N", "Ga", "N", "Al", "N", "Al", "N", "Al", "N", "Al", "N", "Ga", "N", "Ga", "N", "Ga", "N", "Ga", "N", "Al", "N", "Al", "N", "Al", "N", "Al", "N", "Ga", "N", "Ga", "N", "Ga", "N", "Ga", "N", "Al", "N", "Al", "N", "Al", "N", "Al", "N", "Ga", "N", "Ga", "N", "Ga", "N", "Ga", "N", "Al", "Al", "Al", "Al", "N", "N", "N", "N", "Ga", "N", "N", "Ga", "Ga", "Ga", "N", "N", "Al", "Al", "N", "N", "N", "N", "Al", "Al", "Ga", "Ga", "N", "N", "N", "N", "Ga", "Ga", "In", "In", "In", "In", "In", "In", "Pt", "Pt", "Pt", "In", "In", "In", "In", "In", "In", "Pt", "Pt", "Pt", "In", "In", "In", "In", "In", "In", "Pt", "Pt", "Pt"], "cartesian_positions_angstrom": [[-3.346, -9.806, -16.898], [-6.51, -9.801, -16.879], [-6.572, -6.281, -16.776], [-3.355, -6.287, -16.776], [-3.358, -3.068, -16.758], [-6.573, -3.083, -16.719], [-4.934, -8.044, -15.413], [-4.934, -1.361, -15.334], [-1.878, -4.698, -14.952], [-3.622, -9.963, -13.926], [-6.766, -9.576, -13.882], [-6.417, -6.602, -13.644], [-3.054, -7.053, -13.628], [-4.454, -4.717, -13.539], [-3.076, -2.419, -13.544], [-6.383, -2.833, -13.478], [-3.142, -6.971, -11.397], [-6.296, -6.938, -11.384], [-6.288, -1.948, -11.369], [-3.141, -1.903, -11.361], [-3.215, -5.101, -11.302], [-6.305, -0.086, -11.226], [-3.156, -0.051, -11.226], [-6.192, -5.088, -11.228], [-1.572, -4.516, -10.508], [-4.721, -7.649, -10.523], [-7.862, -7.638, -10.515], [-1.575, -2.563, -10.459], [-4.709, -2.546, -10.447], [-7.883, -9.614, -10.422], [-4.728, -9.614, -10.419], [-4.692, -4.485, -10.32], [-7.865, -6.993, -8.671], [-4.718, -7.002, -8.667], [-7.864, -5.102, -8.626], [-1.574, -1.892, -8.641], [-4.717, -1.877, -8.629], [-1.577, 0.005, -8.581], [-4.723, 0.011, -8.58], [-4.708, -5.112, -8.549], [-6.3, -4.52, -7.714], [-6.295, -9.61, -7.709], [-3.15, -9.612, -7.708], [-3.129, -4.518, -7.706], [-6.293, -7.645, -7.736], [-3.144, -7.648, -7.735], [-6.29, -2.553, -7.719], [-3.145, -2.552, -7.715], [-3.139, -5.093, -5.886], [-3.146, -6.986, -5.916], [-6.295, -5.092, -5.888], [-6.291, -6.985, -5.916], [-3.146, -10.187, -5.886], [-6.292, -1.887, -5.908], [-6.291, -10.186, -5.886], [-3.145, -1.885, -5.906], [-4.718, -7.645, -4.994], [-4.718, -9.611, -4.994], [-7.864, -7.645, -4.994], [-7.864, -9.611, -4.994], [-1.573, -2.548, -4.994], [-1.573, -4.514, -4.994], [-4.718, -2.548, -4.994], [-4.718, -4.514, -4.994], [-1.573, -5.086, -3.178], [-7.864, -6.978, -3.178], [-4.718, -5.086, -3.178], [-4.718, -6.978, -3.178], [-7.864, -10.184, -3.178], [-4.718, -1.881, -3.178], [-4.718, -10.184, -3.178], [-1.573, -1.881, -3.178], [-3.145, -7.645, -2.27], [-3.145, -9.611, -2.27], [-6.291, -7.645, -2.27], [-6.291, -9.611, -2.27], [-6.291, -2.548, -2.27], [-6.291, -4.514, -2.27], [-3.145, -2.548, -2.27], [-3.145, -4.514, -2.27], [-6.291, -5.086, -0.454], [-6.291, -6.978, -0.454], [-3.145, -5.086, -0.454], [-3.145, -6.978, -0.454], [-6.291, -10.184, -0.454], [-3.145, -1.881, -0.454], [-3.145, -10.184, -0.454], [-6.291, -1.881, -0.454], [-7.864, -7.645, 0.454], [-7.864, -9.611, 0.454], [-4.718, -7.645, 0.454], [-4.718, -9.611, 0.454], [-4.718, -2.548, 0.454], [-4.718, -4.514, 0.454], [-1.573, -2.548, 0.454], [-1.573, -4.514, 0.454], [-4.718, -5.086, 2.27], [-4.718, -6.978, 2.27], [-1.573, -5.086, 2.27], [-7.864, -6.978, 2.27], [-4.718, -10.184, 2.27], [-1.573, -1.881, 2.27], [-7.864, -10.184, 2.27], [-4.718, -1.881, 2.27], [-6.291, -7.645, 3.178], [-6.291, -9.611, 3.178], [-3.145, -7.645, 3.178], [-3.145, -9.611, 3.178], [-3.145, -2.548, 3.178], [-3.145, -4.514, 3.178], [-6.291, -2.548, 3.178], [-6.291, -4.514, 3.178], [-3.145, -5.086, 4.994], [-3.145, -6.978, 4.994], [-6.291, -5.086, 4.994], [-6.291, -6.978, 4.994], [-3.145, -10.184, 4.994], [-6.291, -1.881, 4.994], [-6.291, -10.184, 4.994], [-3.145, -1.881, 4.994], [-4.717, -7.648, 5.883], [-4.719, -9.609, 5.913], [-7.864, -7.646, 5.883], [-7.864, -9.608, 5.914], [-1.573, -2.546, 5.892], [-1.573, -4.51, 5.9], [-4.718, -2.545, 5.893], [-4.718, -4.509, 5.899], [-4.716, -5.08, 7.702], [-7.862, -5.078, 7.706], [-1.573, 0.003, 7.724], [-4.719, 0.006, 7.725], [-4.712, -6.98, 7.711], [-4.722, -1.882, 7.722], [-1.575, -1.884, 7.722], [-7.862, -6.978, 7.714], [-6.286, -7.668, 8.569], [-6.288, -4.503, 8.605], [-3.147, -4.509, 8.609], [-3.14, -7.666, 8.583], [-3.149, -2.545, 8.617], [-6.293, -2.541, 8.62], [-6.291, -9.62, 8.646], [-3.149, -9.62, 8.65], [-6.285, -5.071, 10.408], [-3.144, -5.079, 10.416], [-6.267, -6.958, 10.404], [-3.137, -6.968, 10.437], [-3.152, -1.889, 10.46], [-6.302, -1.892, 10.474], [-6.29, 0.004, 10.486], [-3.155, 0.003, 10.484], [-4.71, -7.666, 11.209], [-7.834, -7.622, 11.256], [-1.573, -4.564, 11.282], [-4.714, -4.542, 11.295], [-7.866, -9.539, 11.316], [-4.728, -9.556, 11.331], [-1.584, -2.624, 11.342], [-4.716, -2.597, 11.359], [-7.786, -5.621, 13.389], [-4.772, -5.356, 13.419], [-7.956, -9.221, 13.585], [-4.633, -9.476, 13.607], [-4.981, -2.066, 13.915], [-1.814, -2.26, 13.924], [-3.34, -7.264, 14.822], [-6.435, -4.016, 15.214], [-3.281, -0.395, 15.337], [-1.794, -5.64, 16.648], [-4.836, -5.646, 16.683], [-4.842, -8.844, 16.716], [-8.07, -8.872, 16.72], [-4.881, -2.201, 16.834], [-1.712, -2.214, 16.839], [-0.17, -0.417, 18.317], [-6.467, -7.243, 18.302], [-3.315, -3.933, 18.339], [-4.902, -5.576, 19.873], [-1.754, -2.149, 19.887], [-8.03, -8.951, 19.886], [-4.906, -8.959, 19.872], [-1.746, -5.587, 19.862], [-4.889, -2.157, 19.888], [-3.328, -0.452, 21.428], [-3.331, -7.325, 21.445], [-6.475, -3.823, 21.43]]}, "structure_relaxed_in_r2scan": {"lattice_angstrom": [[-6.291, 0.0, 0.0], [-3.145, -10.195, 0.0], [1.478, 4.228, 39.759]], "species": ["In", "In", "In", "In", "In", "In", "Pt", "Pt", "Pt", "In", "In", "In", "In", "Pt", "In", "In", "N", "N", "N", "N", "Al", "Al", "Al", "Al", "N", "Ga", "Ga", "Ga", "Ga", "N", "N", "N", "N", "N", "Al", "N", "N", "Al", "Al", "Al", "N", "N", "N", "N", "Ga", "Ga", "Ga", "Ga", "Al", "N", "Al", "N", "Al", "N", "Al", "N", "Ga", "N", "Ga", "N", "Ga", "N", "Ga", "N", "Al", "N", "Al", "N", "Al", "N", "Al", "N", "Ga", "N", "Ga", "N", "Ga", "N", "Ga", "N", "Al", "N", "Al", "N", "Al", "N", "Al", "N", "Ga", "N", "Ga", "N", "Ga", "N", "Ga", "N", "Al", "N", "Al", "N", "Al", "N", "Al", "N", "Ga", "N", "Ga", "N", "Ga", "N", "Ga", "N", "Al", "N", "Al", "N", "Al", "N", "Al", "N", "Ga", "N", "Ga", "N", "Ga", "N", "Ga", "N", "Al", "Al", "Al", "Al", "N", "N", "N", "N", "Ga", "N", "N", "Ga", "Ga", "Ga", "N", "N", "Al", "Al", "N", "N", "N", "N", "Al", "Al", "Ga", "Ga", "N", "N", "N", "N", "Ga", "Ga", "In", "In", "In", "In", "In", "In", "Pt", "Pt", "Pt", "In", "In", "In", "In", "In", "In", "Pt", "Pt", "Pt", "In", "In", "In", "In", "In", "In", "Pt", "Pt", "Pt"], "cartesian_positions_angstrom": [[-3.258, -9.763, -16.886], [-6.412, -9.823, -16.852], [-6.472, -6.272, -16.792], [-3.263, -6.29, -16.783], [-3.284, -3.028, -16.755], [-6.478, -3.093, -16.705], [-4.854, -8.022, -15.423], [-4.89, -1.334, -15.328], [-1.823, -4.672, -14.956], [-3.496, -9.893, -13.938], [-6.62, -9.614, -13.923], [-6.422, -6.686, -13.644], [-3.037, -6.964, -13.644], [-4.546, -4.707, -13.506], [-3.067, -2.446, -13.546], [-6.402, -2.745, -13.507], [-3.144, -6.955, -11.374], [-6.3, -6.924, -11.37], [-6.296, -1.925, -11.357], [-3.15, -1.892, -11.352], [-3.229, -5.093, -11.306], [-6.32, -0.056, -11.265], [-3.165, -0.03, -11.268], [-6.194, -5.073, -11.255], [-1.576, -4.506, -10.508], [-4.724, -7.637, -10.53], [-7.868, -7.628, -10.516], [-1.582, -2.549, -10.466], [-4.718, -2.536, -10.454], [-7.889, -9.603, -10.423], [-4.74, -9.602, -10.414], [-4.702, -4.474, -10.311], [-7.867, -6.987, -8.657], [-4.721, -6.995, -8.655], [-7.868, -5.095, -8.645], [-1.577, -1.887, -8.63], [-4.721, -1.872, -8.62], [-1.584, 0.011, -8.6], [-4.729, 0.016, -8.601], [-4.715, -5.106, -8.56], [-6.306, -4.516, -7.71], [-6.3, -9.607, -7.706], [-3.155, -9.608, -7.706], [-3.131, -4.515, -7.704], [-6.295, -7.643, -7.74], [-3.148, -7.645, -7.741], [-6.293, -2.55, -7.725], [-3.149, -2.549, -7.722], [-3.139, -5.092, -5.896], [-3.146, -6.986, -5.91], [-6.297, -5.091, -5.898], [-6.291, -6.986, -5.91], [-3.146, -10.186, -5.898], [-6.292, -1.887, -5.902], [-6.292, -10.185, -5.897], [-3.145, -1.886, -5.901], [-4.718, -7.645, -4.994], [-4.718, -9.611, -4.994], [-7.864, -7.645, -4.994], [-7.864, -9.611, -4.994], [-1.573, -2.548, -4.994], [-1.573, -4.514, -4.994], [-4.718, -2.548, -4.994], [-4.718, -4.514, -4.994], [-1.573, -5.086, -3.178], [-7.864, -6.978, -3.178], [-4.718, -5.086, -3.178], [-4.718, -6.978, -3.178], [-7.864, -10.184, -3.178], [-4.718, -1.881, -3.178], [-4.718, -10.184, -3.178], [-1.573, -1.881, -3.178], [-3.145, -7.645, -2.27], [-3.145, -9.611, -2.27], [-6.291, -7.645, -2.27], [-6.291, -9.611, -2.27], [-6.291, -2.548, -2.27], [-6.291, -4.514, -2.27], [-3.145, -2.548, -2.27], [-3.145, -4.514, -2.27], [-6.291, -5.086, -0.454], [-6.291, -6.978, -0.454], [-3.145, -5.086, -0.454], [-3.145, -6.978, -0.454], [-6.291, -10.184, -0.454], [-3.145, -1.881, -0.454], [-3.145, -10.184, -0.454], [-6.291, -1.881, -0.454], [-7.864, -7.645, 0.454], [-7.864, -9.611, 0.454], [-4.718, -7.645, 0.454], [-4.718, -9.611, 0.454], [-4.718, -2.548, 0.454], [-4.718, -4.514, 0.454], [-1.573, -2.548, 0.454], [-1.573, -4.514, 0.454], [-4.718, -5.086, 2.27], [-4.718, -6.978, 2.27], [-1.573, -5.086, 2.27], [-7.864, -6.978, 2.27], [-4.718, -10.184, 2.27], [-1.573, -1.881, 2.27], [-7.864, -10.184, 2.27], [-4.718, -1.881, 2.27], [-6.291, -7.645, 3.178], [-6.291, -9.611, 3.178], [-3.145, -7.645, 3.178], [-3.145, -9.611, 3.178], [-3.145, -2.548, 3.178], [-3.145, -4.514, 3.178], [-6.291, -2.548, 3.178], [-6.291, -4.514, 3.178], [-3.145, -5.086, 4.994], [-3.145, -6.978, 4.994], [-6.291, -5.086, 4.994], [-6.291, -6.978, 4.994], [-3.145, -10.184, 4.994], [-6.291, -1.881, 4.994], [-6.291, -10.184, 4.994], [-3.145, -1.881, 4.994], [-4.717, -7.648, 5.899], [-4.718, -9.609, 5.906], [-7.864, -7.648, 5.899], [-7.864, -9.608, 5.906], [-1.573, -2.546, 5.906], [-1.573, -4.51, 5.892], [-4.719, -2.546, 5.905], [-4.719, -4.51, 5.892], [-4.722, -5.08, 7.709], [-7.868, -5.078, 7.709], [-1.577, 0.008, 7.732], [-4.723, 0.008, 7.732], [-4.718, -6.982, 7.717], [-4.724, -1.882, 7.72], [-1.578, -1.883, 7.721], [-7.867, -6.98, 7.717], [-6.293, -7.664, 8.601], [-6.295, -4.5, 8.595], [-3.151, -4.503, 8.596], [-3.146, -7.663, 8.613], [-3.152, -2.543, 8.633], [-6.296, -2.54, 8.639], [-6.296, -9.615, 8.639], [-3.15, -9.615, 8.641], [-6.3, -5.068, 10.412], [-3.153, -5.074, 10.416], [-6.288, -6.955, 10.414], [-3.143, -6.961, 10.437], [-3.157, -1.882, 10.455], [-6.3, -1.883, 10.468], [-6.298, 0.012, 10.495], [-3.157, 0.011, 10.493], [-4.721, -7.633, 11.268], [-7.851, -7.617, 11.299], [-1.585, -4.543, 11.267], [-4.725, -4.544, 11.268], [-7.87, -9.535, 11.315], [-4.733, -9.542, 11.31], [-1.591, -2.604, 11.364], [-4.719, -2.599, 11.373], [-7.827, -5.514, 13.4], [-4.797, -5.432, 13.405], [-8.015, -9.346, 13.595], [-4.672, -9.322, 13.604], [-4.794, -2.157, 13.924], [-1.608, -2.145, 13.916], [-3.225, -7.216, 14.817], [-6.356, -3.996, 15.207], [-3.194, -0.42, 15.31], [-1.725, -5.619, 16.649], [-4.763, -5.639, 16.677], [-4.772, -8.839, 16.68], [-7.996, -8.887, 16.695], [-4.811, -2.186, 16.812], [-1.644, -2.243, 16.823], [-0.126, -0.406, 18.222], [-6.405, -7.252, 18.288], [-3.262, -3.91, 18.359], [-4.877, -5.555, 19.85], [-1.73, -2.078, 19.85], [-8.053, -8.927, 19.84], [-4.866, -8.983, 19.837], [-1.735, -5.634, 19.821], [-4.884, -2.153, 19.836], [-3.36, -0.42, 21.364], [-3.346, -7.319, 21.448], [-6.493, -3.822, 21.364]]}}], "notes_on_the_results": {"notes": ["the search could add or remove atoms at the chemical potentials given, as if from a reservoir, and the interface energy includes what that gained; had the two crystals been their only source, with pure elements left over or the alloy's proportions shifted, the same cells would give 2.09 J/m², or less if those elements reacted in turn"]}, "run_times": ["structure search with the learned potential PET-MAD (185 atoms): 511 s on 16 vCPUs (Intel Xeon).", "structure search with the learned potential PET-MAD (187 atoms): 786 s on 16 vCPUs (Intel Xeon).", "r²SCAN relaxation of a contact's cell in our DFT code (187 atoms): 815 s on 16 vCPUs (Intel Xeon).", "r²SCAN single point of a contact's cell in our DFT code (187 atoms): 110 s on 32 vCPUs (AMD EPYC).", "r²SCAN single point of the bulk semiconductor in our DFT code (4 atoms): 5 s on 16 vCPUs (Intel Xeon).", "r²SCAN single points of the bulk references in our DFT code, 5 runs (1 to 4 atoms): 6 to 19 s each on 8 vCPUs (AMD EPYC, Intel Xeon).", "r²SCAN single points of the bulk references in our DFT code, 2 runs (1 to 4 atoms): 4 to 7 s each on 16 vCPUs (AMD EPYC)."]}